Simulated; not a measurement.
{"formula": "GaAs", "space_group": "F-43m", "property": "point defect", "of": {"defect": "interstitial Ga"}, "method": {"name": "r²SCAN supercell at one k-point, searched from several starting structures in PBEsol, corrected for its size, and set against HSE06's band edges, with the energies of the states that are stable or nearly so from a larger supercell of 128 atoms", "program": "VASP 6.6.1, with our DFT code for the band edges and the permittivity, and pydefect 0.10.1 for the correction", "known_error": "This sort of defect wasn't checked systematically, but donors' levels deeper than 0.1 eV were 0.4 eV from measured ones on average, and anion vacancies' 0.6 eV; formation energies were 0.5 eV off for Schottky and Frenkel pairs, nearly all in halides, and a like calculation of neutral oxygen vacancies was 0.8 eV off; those tests had no larger supercell."}, "caution": "Some of these results are doubtful; see the notes after them.", "structure": {"cell": {"a": 5.666}, "sites": [["Ga", "4a", 0, 0, 0], ["As", "4c", 0.25, 0.25, 0.25]], "relaxed_in": "r²SCAN", "starting_structure": "a measured one from the Crystallography Open Database"}, "values": {"host_band_gap_eV": 1.35, "stable_charges": [1, 0], "further_charges_may_be_stable": true, "transition_levels": [{"charges": "+1/0", "above_valence_band_eV": 1.35, "below_conduction_band_eV": 0.01, "kind": "shallow donor"}], "formation_energy_with_fermi_level_at_valence_band_top_eV": {"+2": 2.2, "+1": 2.0, "0": 3.35}, "formation_energy_with_fermi_level_in_mid_gap_eV": 2.68, "growth_for_these_energies": {"favours_the_defect": "most", "chemical_potentials_from_elements_at_0_K_eV": {"Ga": 0.0}, "in_equilibrium_with": ["elemental Ga"]}, "opposite_growth": {"chemical_potentials_from_elements_at_0_K_eV": {"Ga": -0.91}, "in_equilibrium_with": ["elemental As"], "adds_to_formation_energy_eV": 0.91}}, "ground_state": {"method": "r²SCAN", "program": "our DFT code", "energy_above_hull_meV_per_atom": 0, "magnetic_order": "none"}, "notes_on_the_results": {"notes": ["Charges from +3 to −1 were calculated, in a supercell of 54 atoms whose images lie 12.0 Å apart. There, at one mean-value k-point, away from Γ, VASP relaxed 13 defect structures with PBEsol, and then, with r²SCAN, the best at each charge that the defect held. A relaxation stops, often at its first step in the second functional, once it is predicted to gain under 4 meV more in the first or 8 meV in the second, and that gain is counted. One that runs out of steps may have up to 50 meV left. The size correction (after Kumagai and Oba) uses a static permittivity of 13.6.", "Aligned by the mean electrostatic potential, HSE06's valence-band top lies 0.16 eV below r²SCAN's, and its conduction-band bottom 0.25 eV above r²SCAN's, whose gap is 0.94 eV with the supercell's settings. Unless it is said below, a deep level stays put while those edges move, so its depth changes by that edge's shift.", "With r²SCAN, VASP also relaxed the states that are stable or nearly so in a larger supercell, of 128 atoms whose images lie 16.0 Å apart, and corrected them likewise. That changed their energies by −0.04 eV at +2 and −0.06 eV at +1. The results include those changes, while the structures and any other state's energy are the first cell's. Counting from the valence-band top, the first cell alone gave (+1/0) shallow, under 0.01 eV from the conduction-band bottom by a hydrogen-like model.", "The level (+1/0) is shallow: no deeper state of its electron was found by a search that began in PBEsol, and a hydrogen-like model with a calculated band mass of 0.072 free-electron masses binds it by under 0.01 eV.", "At a charge of +1, it has 4 Ga at 2.60 Å and 6 As at 2.86 to 2.90 Å.", "At a charge of +3 it or the atoms near it can rearrange, but the best such structure that was found seems to miss being stable by 0.59 eV (which isn't settled) where it comes nearest: it has 4 As at 2.46 to 2.50 Å and 4 Ga at 2.89 to 2.99 Å.", "This method gives each carrier all of its band edge's move from r²SCAN to HSE06, or none of it, though a carrier may really take a part. Carriers in a wide orbital are given all of it, which raises the calculated state by 0.3 eV at a charge of +3 and 0.2 eV at +2, and may be too much. So the energy at a charge of +3 turns on that, and isn't settled.", "These numbers aren't settled, and are only for information. With the Fermi level at the valence-band top, the formation energy came out at 2.59 eV at a charge of +3 and 5.69 eV at −1.", "At a charge of +2, where it isn't stable, the last carriers may be the band's own, which only so small a cell holds near the defect. Only the nearest neighbours are listed, so longer bonds may be left out.", "The remaining notes are on the crystal's structure and ground state.", "At its size, the gap in r²SCAN is typically 20 to 40% too narrow, by our tests, and can be under half the real one."]}, "run_times": {"this_property": ["Our DFT code, r²SCAN single point (2 atoms, 6×6×6 k-mesh): 3 s on 4 vCPUs (AMD EPYC).", "Our DFT code, HSE06 single point with band energies (2 atoms, 7×7×7 k-mesh, bands at 1 k-point): 8 s on 16 vCPUs (AMD EPYC).", "Our DFT code, r²SCAN single point with band energies (2 atoms, 7×7×7 k-mesh, bands at 4 k-points): 4 s on 4 vCPUs (AMD EPYC).", "Our DFT code, r²SCAN DFPT Γ-point phonons, permittivity and Born charges with their ground state (2 atoms, 8×8×8 k-mesh, 8×8×8 k-mesh for the density and further k-points of its own for the field's response): 16 s on 4 vCPUs (Intel Xeon).", "pydefect, finite-size charge corrections, 18 runs: 2 to 3 s each on 4 vCPUs (AMD EPYC), summing to 37 s.", "Its runs, timed or not, include those on the perfect crystal, and any on an element, but not those behind its hull of competing phases."]}}